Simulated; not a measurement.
{"molecule": "Ir(CO)", "what": "How carbonyliridium ionises, takes up an electron and breaks into ions, in the gas", "formula": "CIrO", "ligands": {"CO": "carbonyl"}, "about": "Each species is calculated as one molecule in vacuum, in its lowest form found. Molecules are chosen to fill series, and some have never been made.", "series": ["The ions of M(CO), in the gas", "The ions of IrL (L neutral), in the gas", "The ions of Ir(CO)ₙ, in the gas", "Ions by the loss of CO from M(CO), in the gas", "Ions by the loss of L from IrL (L neutral), in the gas", "Ions by the loss of CO from Ir(CO)ₙ, in the gas"], "method": {"program": "PySCF 2.15.1, with density fitting. Our own code converges most of its orbitals, by direct minimisation, moves the atoms, and does some of its sums in a faster order.", "structures": "Relaxed in ωB97X-D3(BJ) and def2-TZVP (def2-SVP on C and H past 12 atoms), with core potentials beyond Kr, and with diffuse s and p functions for an anion. Differences of its forces gave the harmonic vibrations. Hirshfeld's charges and spins rest on spherical, spin-restricted Hartree–Fock atoms in their ground configurations, with fractional fillings.", "search": "A neutral's shapes, conformers and spins were searched with the learned potential OrbMol-v2, and then with DFT. Each ion was relaxed in its likely spins, first in def2-SVP, from the neutral's structure, from forms that the potential proposed and, with up to 8 atoms, from stretched and bent ones. It's the lowest form that any start reached, even if its bonds changed. Other isomers weren't searched for, and may lie lower.", "energies": "Differences of single points on those structures, with all electrons and scalar relativity (X2C), in x2c-TZVPPall with diffuse s, p and d functions (on H, x2c-TZVPall with a diffuse s). Each electronic state is the lowest found in ωB97X-D3(BJ), and the other methods start from it. Open shells are unrestricted, and so is a singlet where that was found to lower it. The main method is ωB97M-V, whose VV10 term is added after convergence, and B2GP-PLYP is a double hybrid. Each species has the spin that is lowest in ωB97M-V, unless all three other functionals put another lower. PBE0, and r²SCAN more so, tend to spread a hole or an extra electron too widely, which makes such ions too stable. An anion counts only if it holds its electron, in ωB97M-V and at its own structure, since the energy of one that doesn't depends on the basis.", "CCSD(T)": "On BHandHLYP's determinant of the same state, in x2c-QZVPPall with diffuse s to f functions (on H, x2c-TZVPPall with diffuse s and p). The empty orbitals are cut to the natural ones with fillings over about 10⁻⁴, and MP2 adds the rest. The valence is correlated, with the outer core of groups 1 to 12 and the filled d shell of groups 13 and 14. It isn't extrapolated to a complete basis.", "shared_terms": "Every method's value includes the same spin–orbit shift, from two-component X2C with Boettger's screening, in a split-valence basis, with 30% exact and 70% non-collinear Slater exchange, whose spin part is scaled where a transition metal's spin would otherwise change. In tests that scaling itself lowered a state by up to 0.14 eV (2% of an ionisation energy), and which states had it isn't recorded. The shift can also miss much of a degenerate level's lowering, which matters most in small radicals of heavy metals. Adiabatic values and thresholds are for 0 K, with the same unscaled zero-point energies. Vertical ones have none. An affinity is positive where the anion lies below the neutral.", "neutrals_whose_search_was_refined_in_PBE0-D3(BJ)_in_dft": ["CO"]}, "checks_against_measurements": ["On 24 measured vertical ionisation energies of transition metals' compounds (d⁰ and d¹⁰ halides and oxides, metallocenes and two carbonyls), ωB97M-V is off by a mean of 0.22 eV (2.3%), which passes the limit of 5% that was set beforehand, as do its trends. It had no case like this one, so this counts as unchecked.", "On 23 measured adiabatic ionisation energies of transition metals' compounds (small oxides, carbonyls, Cp compounds and three monofluorides), ωB97M-V is off by a mean of 0.22 eV (2.9%), which passes the limit of 5% that was set beforehand, as do its trends. It had no case like this one, so this counts as unchecked.", "On 36 measured adiabatic electron affinities of transition metals' compounds (mostly oxides and carbonyls, with only two halides), ωB97M-V is off by a mean of 0.20 eV (9.8%), which passes the limit of 12% that was set beforehand, as do its trends. It had no case like this one, so this counts as unchecked.", "On 14 measured vertical detachment energies (two thirds of them of metal halides' closed-shell anions), ωB97M-V is off by a mean of 0.13 eV (2.7%), but that is too few to judge. It gave no value for 1 more. Its mean signed error is -2.0%, and its largest is 0.22 eV. Its differences between related molecules are 17% off, and 5 of the 5 that are clearly not zero have the right sign. The other methods' mean errors are PBE0-D3(BJ) 11.1% on 14, r²SCAN-D4 15.0% on 14, B2GP-PLYP-D3(BJ) 5.4% on 14, CCSD(T) 1.2% on 14.", "On 16 measured thresholds of dissociative ionisation (of halomethanes, three hydrides and three carbonyls), ωB97M-V is off by a mean of 0.25 eV (2.1%), which passes the limit of 3% that was set beforehand, as do its trends. It had no case like this one, so this counts as unchecked.", "Vertical affinities and the other thresholds have no check of their own."], "check_of_the_search": "120 of these molecules, of up to 25 atoms, were drawn at random and calculated again from other starts, with twice the search. Of 63 main-group ones, 59 kept their ionisation energies and adiabatic affinity within 0.05 eV (about 0.5% of an ionisation energy), and in 1 a value changed by over 0.2 eV or only one search found the ion. Of 57 with a transition metal, 54 kept their ionisation energies and adiabatic affinity within 0.05 eV (about 0.5% of an ionisation energy), and in none a value changed by over 0.2 eV or only one search found the ion.", "check_in_a_second_code": "Psi4 1.11 repeated ωB97M-V's single points for 56 small molecules drawn at random, from its own first guess and with no search for the electronic state. Of 99 adiabatic ionisation energies and affinities, 88 agree within 0.02 eV (about 0.2% of an ionisation energy, or 1% of an affinity), and 9 differ by over 0.1 eV. In 8 of those Psi4's total energies are the higher, as they would be if it stopped in a higher state. The median difference is 0.3 meV. ", "doubts": ["Some of these results are doubtful; see the notes after them."], "ionisation": {"vertical_ionisation_energy": {"eV": {"ωB97M-V": 8.54, "PBE0-D3(BJ)": 8.62, "r²SCAN-D4": 8.72, "B2GP-PLYP-D3(BJ)": 8.8, "CCSD(T)": 8.74}, "agreement": "They agree on its sign, and span 0.26 eV (3% of ωB97M-V's).", "of_which_eV": {"spin–orbit": -0.03}}, "adiabatic_ionisation_energy": {"eV": {"ωB97M-V": 8.41, "PBE0-D3(BJ)": 8.57, "r²SCAN-D4": 8.73, "B2GP-PLYP-D3(BJ)": 8.76, "CCSD(T)": 8.68}, "agreement": "They agree on its sign, and span 0.35 eV (4% of ωB97M-V's).", "of_which_eV": {"zero-point": 0.0, "spin–orbit": -0.03}}, "the_ion's_relaxation_from_the_neutral's_structure_in_ωB97M-V_eV": -0.13, "the_orbital_that_is_emptied_in_ωB97M-V": {"percent_on": {"Ir 6s": 50, "Ir 5d": 46}, "rms_radius_Å": 1.5, "without_that_electron_it_is_a": "triplet"}}, "attachment": {"vertical_electron_affinity": {"eV": {"ωB97M-V": 0.79, "PBE0-D3(BJ)": 1.05, "r²SCAN-D4": 1.12, "B2GP-PLYP-D3(BJ)": 1.33, "CCSD(T)": 1.31}, "agreement": "They agree on its sign, and span 0.54 eV (68% of ωB97M-V's).", "of_which_eV": {"spin–orbit": -0.35}}, "adiabatic_electron_affinity": {"eV": {"ωB97M-V": 0.89, "PBE0-D3(BJ)": 1.19, "r²SCAN-D4": 1.28, "B2GP-PLYP-D3(BJ)": 1.48, "CCSD(T)": 1.44}, "agreement": "They agree on its sign, and span 0.59 eV (66% of ωB97M-V's).", "of_which_eV": {"zero-point": 0.01, "spin–orbit": -0.35}}, "anion's_vertical_detachment_energy": {"eV": {"ωB97M-V": 1.0, "PBE0-D3(BJ)": 1.24, "r²SCAN-D4": 1.29, "B2GP-PLYP-D3(BJ)": 1.52, "CCSD(T)": 1.48}, "agreement": "They agree on its sign, and span 0.52 eV (52% of ωB97M-V's).", "of_which_eV": {"spin–orbit": -0.36}}, "the_ion's_relaxation_from_the_neutral's_structure_in_ωB97M-V_eV": -0.11, "the_extra_electron's_orbital_in_the_relaxed_anion_in_ωB97M-V": {"percent_on": {"Ir 5d": 99}, "rms_radius_Å": 1.1, "without_that_electron_it_is_a": "doublet"}}, "breaking": {"a_threshold_is": "The least energy that an electron has to bring, for two parts at rest in their lowest forms. An ion can appear later than that, since no barrier or rate of breaking is calculated, and attachment happens only at the molecule's resonances, which aren't calculated either. A negative threshold means that the step gives out energy. To break a bond into neutrals or an ion pair, an electron usually has to excite the molecule first, which can take several eV more than the energy given. Only the breaks that are listed were calculated, and another, such as one within a ligand or the loss of H2 or HX, may need less.", "breaks": [{"parts": [{"species": "Ir", "name": "iridium atom", "spins": {"Ir": "quartet", "Ir⁺": "quintet", "Ir⁻": "triplet"}, "in_ωB97M-V_eV": {"adiabatic ionisation energy": 8.86, "adiabatic electron affinity": 1.39}}, {"species": "CO", "name": "carbon monoxide", "spins": {"CO": "singlet", "CO⁺": "doublet"}, "in_ωB97M-V_eV": {"adiabatic ionisation energy": 14.21}, "notes": ["No form of CO⁻ was found that holds its electron and lies less than 1 eV above CO, in ωB97X-D3(BJ) and without zero-point energy."]}], "thresholds": [{"bond dissociation energy at 0 K": "Ir(CO) → Ir + CO", "eV": {"ωB97M-V": 2.48, "PBE0-D3(BJ)": 2.82, "r²SCAN-D4": 3.14, "B2GP-PLYP-D3(BJ)": 2.92, "CCSD(T)": 2.7}, "agreement": "They agree on its sign, and span 0.66 eV (27% of ωB97M-V's).", "of_which_eV": {"zero-point": -0.08, "spin–orbit": -0.27}}, {"dissociative ionisation": "e⁻ + Ir(CO) → Ir⁺ + CO + 2 e⁻", "eV": {"ωB97M-V": 11.35, "PBE0-D3(BJ)": 11.68, "r²SCAN-D4": 11.98, "B2GP-PLYP-D3(BJ)": 11.73, "CCSD(T)": 11.37}, "agreement": "They agree on its sign, and span 0.63 eV (6% of ωB97M-V's).", "of_which_eV": {"zero-point": -0.08, "spin–orbit": -0.21}, "dissociation_energy_of_Ir(CO)⁺_into_these_in_ωB97M-V_eV": 2.93}, {"dissociative ionisation": "e⁻ + Ir(CO) → Ir + CO⁺ + 2 e⁻", "eV": {"ωB97M-V": 16.7, "PBE0-D3(BJ)": 16.8, "r²SCAN-D4": 16.97, "B2GP-PLYP-D3(BJ)": 16.95, "CCSD(T)": 16.7}, "agreement": "They agree on its sign, and span 0.27 eV (2% of ωB97M-V's).", "of_which_eV": {"zero-point": -0.08, "spin–orbit": -0.27}, "dissociation_energy_of_Ir(CO)⁺_into_these_in_ωB97M-V_eV": 8.29}, {"dissociative attachment": "e⁻ + Ir(CO) → Ir⁻ + CO", "eV": {"ωB97M-V": 1.09, "PBE0-D3(BJ)": 1.41, "r²SCAN-D4": 1.55, "B2GP-PLYP-D3(BJ)": 1.42, "CCSD(T)": 1.05}, "agreement": "They agree on its sign, and span 0.50 eV (46% of ωB97M-V's).", "of_which_eV": {"zero-point": -0.08, "spin–orbit": -0.05}, "dissociation_energy_of_Ir(CO)⁻_into_these_in_ωB97M-V_eV": 1.98}, {"ion pair": "e⁻ + Ir(CO) → Ir⁻ + CO⁺ + e⁻", "eV": {"ωB97M-V": 15.3, "PBE0-D3(BJ)": 15.39, "r²SCAN-D4": 15.38, "B2GP-PLYP-D3(BJ)": 15.45, "CCSD(T)": 15.05}, "agreement": "They agree on its sign, and span 0.40 eV (3% of ωB97M-V's).", "of_which_eV": {"zero-point": -0.08, "spin–orbit": -0.05}}]}], "notes": ["In ωB97M-V the lowest dissociative ionisation here is e⁻ + Ir(CO) → Ir⁺ + CO + 2 e⁻, at 11.35 eV. It's the lowest in the other methods too."]}, "structures": [{"species": "Ir(CO)", "spin": "doublet", "⟨S²⟩_in_ωB97M-V": 0.76, "spins_relaxed": ["doublet", "quartet"], "starts_relaxed": {"by the learned potential": 14, "by DFT": 10}, "in_ωB97X-D3(BJ)": {"parts": [{"part": "Ir", "count": 1, "Hirshfeld_charge_e": 0.06, "Hirshfeld_spin": 1.03}, {"part": "CO", "count": 1, "distances_Å": {"Ir–C": 1.776}, "Hirshfeld_charge_e": -0.06, "Hirshfeld_spin": -0.03}], "zero_point_energy_eV": 0.223, "harmonic_wavenumbers_cm⁻¹": "437 438 604 2124", "atoms_Å": "Ir 0.000 0.000 0.000; C -1.045 -1.407 -0.285; O -1.721 -2.317 -0.470"}}, {"species": "Ir(CO)⁺", "spin": "triplet", "⟨S²⟩_in_ωB97M-V": 2.0, "spins_relaxed": ["singlet", "triplet"], "electronic_energies_of_other_low_spins_over_this_one_eV": {"singlet": {"ωB97M-V": 0.22, "PBE0-D3(BJ)": 0.22, "r²SCAN-D4": 0.22, "B2GP-PLYP-D3(BJ)": 0.24, "note": "This is a mixture of spins (⟨S²⟩ is 0.96 in ωB97M-V), so the pure singlet's gap may differ much. It's probably about twice as large."}}, "starts_relaxed": {"by the learned potential": 32, "by DFT": 10}, "in_ωB97X-D3(BJ)": {"parts": [{"part": "Ir", "count": 1, "Hirshfeld_charge_e": 0.76, "Hirshfeld_spin": 1.96}, {"part": "CO", "count": 1, "distances_Å": {"Ir–C": 1.867}, "Hirshfeld_charge_e": 0.24, "Hirshfeld_spin": 0.04}], "zero_point_energy_eV": 0.221, "harmonic_wavenumbers_cm⁻¹": "395 396 490 2277", "atoms_Å": "Ir 0.000 0.000 0.000; C -1.061 -1.504 -0.314; O -1.699 -2.409 -0.504"}}, {"species": "Ir(CO)⁻", "spin": "singlet", "spins_relaxed": ["singlet", "triplet"], "electronic_energies_of_other_low_spins_over_this_one_eV": {"triplet": {"ωB97M-V": 0.35, "PBE0-D3(BJ)": 0.51, "r²SCAN-D4": 0.5, "B2GP-PLYP-D3(BJ)": 0.8}}, "starts_relaxed": {"by the learned potential": 18, "by DFT": 9}, "in_ωB97X-D3(BJ)": {"parts": [{"part": "Ir", "count": 1, "Hirshfeld_charge_e": -0.62}, {"part": "CO", "count": 1, "distances_Å": {"Ir–C": 1.717}, "Hirshfeld_charge_e": -0.38}], "zero_point_energy_eV": 0.218, "harmonic_wavenumbers_cm⁻¹": "465 466 677 1914", "atoms_Å": "Ir 0.000 0.000 0.000; C -0.917 -1.432 -0.234; O -1.550 -2.421 -0.393"}}], "notes_on_the_results": {"doubts": ["ωB97M-V is 0.55 eV from CCSD(T) for the adiabatic electron affinity (and over 0.35 eV for the anion's vertical detachment energy and the vertical electron affinity), so the main value is unsure.", "CCSD(T) is unsure, since its triples move it by 0.68 eV for e⁻ + Ir(CO) → Ir⁺ + CO + 2 e⁻.", "The spin–orbit shift, which is only rough for a transition metal's ions, is 0.36 eV for the anion's vertical detachment energy (and over 0.3 eV for the vertical electron affinity and the adiabatic electron affinity).", "The methods disagree on the spin of Ir⁺: the triplet is lower in ωB97M-V, by up to 0.13 eV. The relaxed Ir⁺ is taken as the quintet in every method."]}, "run_times": ["search over shapes, conformers and spins, with the learned potential OrbMol-v2 (3 atoms): 11 s on 4 vCPUs (Intel Xeon).", "ωB97X-D3(BJ) relaxations of a neutral species, with its vibrations, and its single points in four functionals and with spin–orbit coupling, and its ions at that structure, its Hartree–Fock orbitals and its dipole in small fields, in PySCF, 3 runs (1 to 3 atoms): 21 to 468 s each on 4 vCPUs (AMD EPYC).", "CCSD(T) in a quadruple-zeta basis, in PySCF, 6 runs (3 atoms): 80 to 166 s each on 8 vCPUs (AMD EPYC, Intel Xeon).", "search over the ions' shapes, conformers and spins, with the learned potential OrbMol-v2 (3 atoms): 16 s on 4 vCPUs (AMD EPYC).", "ωB97X-D3(BJ) relaxations of a cation, with its vibrations, and its single points in four functionals and with spin–orbit coupling, in PySCF, 3 runs (1 to 3 atoms): 26 to 334 s each on 4 vCPUs (AMD EPYC).", "ωB97X-D3(BJ) relaxations of an anion, with its vibrations, and its single points in four functionals and with spin–orbit coupling, in PySCF, 2 runs (1 to 3 atoms): 156 to 484 s each on 4 vCPUs (AMD EPYC, Intel Xeon).", "CCSD(T) in a quadruple-zeta basis, in PySCF, 5 runs (1 to 2 atoms): 7 to 87 s each on 4 vCPUs (AMD EPYC).", "ωB97X-D3(BJ) relaxations of an anion, in PySCF (2 atoms): 14 s on 4 vCPUs (AMD EPYC)."]}